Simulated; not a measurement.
{"formula": "KFeS2", "space_group": "C2/c", "property": "electronic permittivity and Born charges", "method": {"name": "HSE06 perturbation theory, with the ions held, on the structure from r²SCAN, in its magnetic order", "program": "dft", "known_error": "In our tests of HSE06 on 15 magnetic insulators, beside four in which it gave no value or didn't finish, the electronic permittivity was typically 6% from the measured one, and no crystal's mean error was much over 10%, except in two compounds of Eu, whose values were 20 and 51% too high."}, "notes": ["The indices and the reflectance, at normal incidence, hold well below the gap and above the vibrations, and the polarisability is by Clausius and Mossotti's relation. A single permittivity is a mean over directions, and the single index and the reflectance follow from the mean electronic permittivity. The principal indices are listed lowest first, and the birefringence is their spread.", "Tensors have x along a and y in the plane of a and b, and a Born tensor is that of the atom at its site's listed position, with a row for each direction of the field.", "The structure's stability wasn't tested in HSE06.", "The remaining notes are on the crystal's structure and ground state.", "r²SCAN can choose the wrong magnetic order, or give one to a crystal that really has none."], "caution": "Some of these results are doubtful; see the notes after them.", "values": {"electronic_permittivity": 4.51, "refractive_index": 2.12, "principal_refractive_indices": [1.919, 1.967, 2.444], "birefringence": 0.525, "reflectance_below_the_gap": 0.129, "electronic_polarisability_Å3_per_formula_unit": 12.9, "electronic_permittivity_tensor": [[4.25, 0, -0.81], [0, 3.68, 0], [-0.81, 0, 5.6]], "born_charges_e": [{"site": "K", "mean": 1.31, "tensor": [[1.38, 0, 0.07], [0, 1.27, 0], [0.01, 0, 1.27]]}, {"site": "Fe", "mean": 1.75, "tensor": [[1.44, 0, -0.64], [0, 0.95, 0], [-0.61, 0, 2.87]]}, {"site": "S", "mean": -1.53, "tensor": [[-1.41, 0.64, 0.28], [0.53, -1.11, 0.33], [0.3, 0.34, -2.07]]}]}, "structure": {"cell": {"a": 7.086, "b": 11.338, "c": 5.42, "beta": 113.23}, "sites": [["K", "4e", 0, 0.1423, 0.25], ["Fe", "4e", 0, 0.5036, 0.25], ["S", "8f", 0.1949, 0.3911, 0.1067]], "relaxed_in": "r²SCAN", "starting_structure": "a measured one from the Crystallography Open Database"}, "ground_state": {"method": "r²SCAN", "program": "dft", "energy_above_hull_meV_per_atom": 0, "magnetic_order": "antiferromagnetic"}, "notes_on_the_results": {"notes": ["Where the gap without exact exchange is narrow or closed, as it is here, HSE06's electronic permittivity can be far off.", "The remaining notes are on the crystal's structure and ground state.", "Without a U, the gap in r²SCAN of a compound with moments on an open d shell can be several times too narrow."]}, "run_times": {"this_property": ["HSE06 single point (8 atoms, 45 k-points, spin-polarised): 31 s on 16 vCPUs (AMD EPYC).", "HSE06 DFPT permittivity and Born charges with their ground state (8 atoms, 45 k-points, further k-points of its own for the field's response, spin-polarised): 2.5 min on 32 vCPUs (AMD EPYC).", "Together these used 89 vCPU-minutes."]}}